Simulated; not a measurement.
{"formula": "Ag3VO4", "space_group": "C2/c", "property": "relaxed structure and ground state", "method": {"name": "r²SCAN0", "program": "dft", "in_general": "The crystal is relaxed with density functional theory in a plane-wave PAW code, using r²SCAN0, a hybrid of r²SCAN with a quarter of exact exchange, with spin. DFT starts from a learned potential's guess (PET-MAD or PET-OMat) where that lies near the starting structure, and from the starting structure too where the guess goes far. A few collinear magnetic orders are tried wherever a moment survives, and the relaxation keeps the starting symmetry unless such an order lowers it. All this is at 0 K, for perfectly ordered crystals, without zero-point energy, spin–orbit coupling, a Hubbard U or long-range dispersion forces. Here r²SCAN relaxes each crystal first and searches its magnetic orders. r²SCAN0 then relaxes it again on a coarser k-mesh, and its energy is corrected to the usual mesh by the change that r²SCAN shows between the two. In HSE06, where we tested it, that leaves an error of about 2 meV per atom in an insulator, and up to 20 in a metal. Where both functionals give a crystal no moments and a gap of over 0.15 eV, and r²SCAN shows that the coarser mesh displaces its structure, that is corrected in the same way.", "caveats": ["Here k is in the reciprocal axes of the conventional cell. r²SCAN0 is meant for wide gaps. In our tests, those that it put under 5 eV were 0.8 eV too wide on average."]}, "structure": {"cell": {"a": 10.366, "b": 4.964, "c": 10.238, "beta": 116.78}, "sites": [["Ag", "4a", 0, 0, 0], ["Ag", "8f", 0.2377, 0.461, 0.0975], ["V", "4e", 0, 0.5163, 0.25], ["O", "8f", 0.0882, 0.3175, 0.4], ["O", "8f", 0.1194, 0.2877, 0.7214]], "relaxed_in": "r²SCAN0", "starting_structure": "a measured one from the Crystallography Open Database", "before_relaxation": {"space_group": "C2/c", "cell": {"a": 10.177, "b": 4.979, "c": 10.215, "beta": 115.69}, "sites": [["Ag", "4a", 0, 0, 0], ["Ag", "8f", 0.2398, 0.4592, 0.0977], ["V", "4e", 0, 0.5362, 0.25], ["O", "8f", 0.0936, 0.3343, 0.3973], ["O", "8f", 0.1185, 0.2639, 0.7107]]}}, "values": {"volume_Å3_per_atom": 14.7, "density_g_per_cm3": 6.19, "band_gap_eV": 3.26, "least_direct_gap_eV": 3.61, "magnetic_order": "none"}, "measured": ["Measured at 100 K: a = 10.177 Å, b = 4.979 Å, c = 10.215 Å and β = 115.69° (Cloet et al., Chemistry of Materials, 2012; COD 4001677). The relaxed volume is 0.8% larger. In the measured cell, the relaxed fractional coordinates put every atom within 0.16 Å of its measured place."], "notes_on_the_results": {"notes": ["Relaxed Ag₃VO₄: space group C2/c, 16 atoms in the primitive cell, 14.70 Å³ per atom, 6.19 g/cm³", "Neighbours: Ag1 has 4 O (2 at 2.28 and 2 at 2.49 Å) and 2 Ag at 3.18 Å [AgO₄ square, angles 83 to 97°]. Ag2 has 4 O at 2.16 to 2.52 Å and 2 Ag at 2.98 and 3.18 Å [AgO₄, with angles of 82 to 175°]. V has 4 O at 1.70 Å [VO₄ tetrahedron]. O1 has 1 V at 1.70 Å and 3 Ag (1 at 2.21, 1 at 2.28 and 1 at 2.52 Å). O2 has 1 V at 1.70 Å and 3 Ag (1 at 2.16, 1 at 2.46 and 1 at 2.49 Å). The shortest Ag–V distance is 3.29 Å.", "Formation energy: −1.284 eV per atom, from fcc Ag (space group Fm-3m), bcc V (space group Im-3m) and O₂ molecules.", "Magnetism: no moments. No lower state with moments came from a search in r²SCAN.", "r²SCAN had relaxed the crystal to 14.45 Å³ per atom.", "Band gap (r²SCAN0): 3.26 eV, indirect, from a point near k = (0, 0.6, 0) to Γ. The least direct gap is 3.61 eV, at a point near k = (0, 0.27, 0). On this structure r²SCAN's gap is 1.35 eV, from a point near k = (0, 0.6, 0) to a point near k = (0, 0.17, 0), and its least direct gap is 1.61 eV. Here k is in the reciprocal axes of the conventional cell. r²SCAN0 is meant for wide gaps. In our tests, those that it put under 5 eV were 0.8 eV too wide on average."]}, "run_times": {"this_calculation": ["r²SCAN single point, 4 runs (16 atoms): from 7 s (24 k-points) to 18 s (50 k-points, spin-polarised) on 4 vCPUs, summing to 48 s.", "r²SCAN single point, 2 runs (16 atoms, 192 k-points): 9 s each on 16 vCPUs.", "r²SCAN relaxation (16 atoms, 50 k-points, 7 steps): 11 s on 16 vCPUs (AMD EPYC).", "r²SCAN0 relaxation (16 atoms, 24 k-points, 10 steps): 2.1 min on 16 vCPUs (Intel Xeon).", "r²SCAN single point with band energies (16 atoms, 50 k-points, bands at 99 k-points): 14 s on 16 vCPUs (Intel Xeon).", "r²SCAN single point with band energies, 2 runs (16 atoms, 50 k-points): 15 s (bands at 15 k-points) and 17 s (bands at 27 k-points) on 4 vCPUs (Intel Xeon).", "r²SCAN0 single point with band energies (16 atoms, 64 k-points, bands at 3 k-points): 81 s on 16 vCPUs (Intel Xeon).", "Together these used 71 vCPU-minutes."]}}